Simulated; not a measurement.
{"series": "decomposition of an adsorbed fragment, as the reaction changes (crystal: Si; face: (001)-2×1; cover of the other sites: none; top layers: with its top layer of Ge; bridging the two atoms of one dimer (Ge and Ge))", "what_changes": "the reaction", "about": "These values are gathered from the members' own records, and the series may have further members that aren't given here. A pair of members is compared in the methods that have both. The methods disagree on it if two put it in opposite orders, each by more than any stated margin, and it's otherwise too close to tell if one is within that margin. Signs are counted likewise. A percentage is null where the mean size is within the margin. Agreement between methods doesn't show that they're right.", "quantities": [{"quantity": "the barrier from the lowest earlier minimum on the surface to the saddle, in eV", "methods_and_checks": ["Plane-wave PAW DFT on slabs in VASP 6.6.1, with no zero-point terms. A learned potential proposed the structures, r²SCAN+rVV10 converged them, and any other method is a single point on those. This sort of step missed our check against measurements. Against a barrier that we estimated from the measured lifetime of SiH₃ on Si(001) and an assumed prefactor, with zero-point terms added and the lowest of our mechanisms, r²SCAN+rVV10 was 0.34 eV too low (36% of its size). On the same structures the error was 0.34 eV (37%) in HSE06-D3(BJ), 0.53 eV (56%) in rev-vdW-DF2, 0.40 eV (43%) in RPBE. These checks, and any counts of repeated searches, are from calculations in our DFT code, another code. On our DFT code's structures for 81 cases, VASP's barriers and energies differed from that code's by a mean 0.016 eV in r²SCAN+rVV10 (1.4% of their mean size), by 0.009 eV or less in HSE06-D3(BJ) and RPBE (under 1%), and by 0.031 eV in rev-vdW-DF2 (3%). In the 38 quickest of 64 cases that were repeated whole, r²SCAN+rVV10's values differed by a median 0.013 eV (1%). But three of those searches ended with another path or site, and had values up to fourfold, or 1.5 eV, apart. RPBE has no dispersion term, so can put a state that dispersion binds, as it does a large adsorbed molecule, far too high. The methods' agreement is therefore also counted without it."], "members": [{"member": "AsH* → As* + H*", "note": "Its own record lists a doubt.", "r²SCAN+rVV10": 0.97, "HSE06-D3(BJ)": 1.13, "RPBE": 0.96}, {"member": "BCl* → B* + Cl*", "note": "Its own record lists a doubt.", "r²SCAN+rVV10": 1.42, "HSE06-D3(BJ)": 1.52, "RPBE": 1.49}, {"member": "CH₂* → CH* + H*", "r²SCAN+rVV10": 2.62, "HSE06-D3(BJ)": 2.84, "RPBE": 2.61}, {"member": "SbH* → Sb* + H*", "note": "Its own record lists a doubt.", "r²SCAN+rVV10": 0.73, "HSE06-D3(BJ)": 0.85, "RPBE": 0.75}, {"member": "SiHCl* → SiCl* + H*", "r²SCAN+rVV10": 1.15, "HSE06-D3(BJ)": 1.25, "RPBE": 1.04}, {"member": "SiHCl* → SiH* + Cl*", "note": "Other bonds changed too, so its value isn't this step's."}, {"member": "SnH₂* → SnH* + H*", "r²SCAN+rVV10": 0.5, "HSE06-D3(BJ)": 0.58}]}, {"quantity": "the largest rise on the whole way from the reactants to the products, any desorption included, in eV", "methods_and_checks": ["Plane-wave PAW DFT on slabs in VASP 6.6.1, with no zero-point terms. A learned potential proposed the structures, r²SCAN+rVV10 converged them, and any other method is a single point on those. This sort of step missed our check against measurements. Against a barrier that we estimated from the measured lifetime of SiH₃ on Si(001) and an assumed prefactor, with zero-point terms added and the lowest of our mechanisms, r²SCAN+rVV10 was 0.34 eV too low (36% of its size). On the same structures the error was 0.34 eV (37%) in HSE06-D3(BJ), 0.53 eV (56%) in rev-vdW-DF2, 0.40 eV (43%) in RPBE. These checks, and any counts of repeated searches, are from calculations in our DFT code, another code. On our DFT code's structures for 81 cases, VASP's barriers and energies differed from that code's by a mean 0.016 eV in r²SCAN+rVV10 (1.4% of their mean size), by 0.009 eV or less in HSE06-D3(BJ) and RPBE (under 1%), and by 0.031 eV in rev-vdW-DF2 (3%). In the 38 quickest of 64 cases that were repeated whole, r²SCAN+rVV10's values differed by a median 0.013 eV (1%). But three of those searches ended with another path or site, and had values up to fourfold, or 1.5 eV, apart. RPBE has no dispersion term, so can put a state that dispersion binds, as it does a large adsorbed molecule, far too high. The methods' agreement is therefore also counted without it."], "members": [{"member": "AsH* → As* + H*", "note": "Its own record lists a doubt.", "r²SCAN+rVV10": 0.97, "HSE06-D3(BJ)": 1.13, "RPBE": 0.96}, {"member": "BCl* → B* + Cl*", "note": "Its own record lists a doubt.", "r²SCAN+rVV10": 1.42, "HSE06-D3(BJ)": 1.52, "RPBE": 1.49}, {"member": "CH₂* → CH* + H*", "r²SCAN+rVV10": 2.62, "HSE06-D3(BJ)": 2.84, "RPBE": 2.61}, {"member": "SbH* → Sb* + H*", "note": "Its own record lists a doubt.", "r²SCAN+rVV10": 0.73, "HSE06-D3(BJ)": 0.85, "RPBE": 0.75}, {"member": "SiHCl* → SiCl* + H*", "r²SCAN+rVV10": 1.15, "HSE06-D3(BJ)": 1.25, "RPBE": 1.04}, {"member": "SiHCl* → SiH* + Cl*", "note": "Other bonds changed too, so its value isn't this step's."}, {"member": "SnH₂* → SnH* + H*", "r²SCAN+rVV10": 0.5, "HSE06-D3(BJ)": 0.58}]}, {"quantity": "the reaction energy, in eV", "methods_and_checks": ["Plane-wave PAW DFT on slabs in VASP 6.6.1, with no zero-point terms. A learned potential proposed the structures, r²SCAN+rVV10 converged them, and any other method is a single point on those. This sort of step missed our check against measurements. Against a barrier that we estimated from the measured lifetime of SiH₃ on Si(001) and an assumed prefactor, with zero-point terms added and the lowest of our mechanisms, r²SCAN+rVV10 was 0.34 eV too low (36% of its size). On the same structures the error was 0.34 eV (37%) in HSE06-D3(BJ), 0.53 eV (56%) in rev-vdW-DF2, 0.40 eV (43%) in RPBE. These checks, and any counts of repeated searches, are from calculations in our DFT code, another code. On our DFT code's structures for 81 cases, VASP's barriers and energies differed from that code's by a mean 0.016 eV in r²SCAN+rVV10 (1.4% of their mean size), by 0.009 eV or less in HSE06-D3(BJ) and RPBE (under 1%), and by 0.031 eV in rev-vdW-DF2 (3%). In the 38 quickest of 64 cases that were repeated whole, r²SCAN+rVV10's values differed by a median 0.013 eV (1%). But three of those searches ended with another path or site, and had values up to fourfold, or 1.5 eV, apart. RPBE has no dispersion term, so can put a state that dispersion binds, as it does a large adsorbed molecule, far too high. The methods' agreement is therefore also counted without it."], "members": [{"member": "AsH* → As* + H*", "note": "Its own record lists a doubt.", "r²SCAN+rVV10": 0.26, "HSE06-D3(BJ)": 0.36}, {"member": "BCl* → B* + Cl*", "note": "Its own record lists a doubt.", "r²SCAN+rVV10": 0.24, "HSE06-D3(BJ)": 0.15, "RPBE": 0.16}, {"member": "CH₂* → CH* + H*", "r²SCAN+rVV10": 1.08, "HSE06-D3(BJ)": 1.2, "RPBE": 1.23}, {"member": "SbH* → Sb* + H*", "note": "Its own record lists a doubt.", "r²SCAN+rVV10": -0.05, "HSE06-D3(BJ)": 0.01, "RPBE": 0.2}, {"member": "SiHCl* → SiCl* + H*", "r²SCAN+rVV10": 0.29, "HSE06-D3(BJ)": 0.36, "RPBE": 0.34}, {"member": "SiHCl* → SiH* + Cl*", "note": "Its own record lists a doubt.", "r²SCAN+rVV10": 0.55, "HSE06-D3(BJ)": 0.52, "RPBE": 0.54}, {"member": "SnH₂* → SnH* + H*", "r²SCAN+rVV10": -0.49, "RPBE": -0.45}]}]}